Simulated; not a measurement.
{"property": "migration barrier of a dopant or an impurity", "host": "InP", "host_structure": "zinc-blende", "guest": "Ti", "defect": "interstitial Ti", "charge": 2, "unpaired_electrons": 2, "choice_of_charge": "A rough first look in r²SCAN tried the charges +4, +3, +2, +1 and 0, and set aside 0, for which it had no lowest form that held its carriers. This one was taken as the lowest of the rest over part of the gap. It needn't be the stable one at a given Fermi level.", "definition": "The highest point of the lowest path that was found on which the guest can travel without end in at least one direction, counted from the defect's lowest form (a form is a relaxed local minimum), at a fixed charge and spin. As for diffusion in equilibrium, the path needn't pass through that form, though a guest that starts there has to get out of it first. The guest may take a host atom's site while that atom stays beside it (within 3.3 Å for the lowest form, unless the path has a lower one, and about 4.7 Å on the way, or 0.3 Å more in the larger cell). It leaves out the energy to form the defect, and any trapping at others.", "method": "Plane-wave PAW DFT in our DFT code, on the host's r²SCAN lattice, with the supercell fixed and all atoms free. Forms were relaxed from many starts and joined by climbing-image elastic bands, in r²SCAN at 420 eV, in 64 sites with 2×2×2 k-points. The search then went on from its low forms and hops in 216 sites with one mean-value k-point. In all it took 114 relaxations and 55 bands in r²SCAN. r²SCAN's barrier is from single points on the deciding structures, at 520 eV with 2×2×2 k-points. HSE06's adds to each of those the change from r²SCAN to HSE06 in the 64-site cell, where both relaxed the forms and the bands. HSE06 had no search of its own. The number of unpaired electrons was held, and a path on which it changes could be lower. A charged cell has a uniform background, and no correction, which would nearly cancel in a barrier. There is no zero-point, thermal, spin–orbit or added dispersion term.", "known_errors": "Against measured barriers of interstitials, r²SCAN missed 13 in covalent semiconductors, mostly silicon, by 0.11 eV on average (at worst 0.75 too low); 5 of H, Li and He in TiO₂, SnO₂ and In₂O₃ by 0.42 eV on average (at worst 1.15 too low); and 10 loosely measured ones, most in nitrides, by 0.43 eV on average (at worst 1.15 too low). HSE06 did about as well. None was of a halogen or in HfO₂, ZrO₂ or Al₂O₃, and a measured barrier can include trapping or be along a harder direction. The search can miss a lower form or path. A second one, with other random starts and twice the effort, moved 3 of 97 barriers by over 0.1 eV. VASP, on the same structures, came within 0.02 eV of 18 r²SCAN barriers of closed-shell defects in hosts with a gap, on average, and 0.11 at worst.", "migration_barrier_eV": {"r2SCAN": 1.15, "HSE06": 1.11}, "r2SCAN_barrier_is_for_travel": "in all three dimensions", "directions": {"about": "These are r²SCAN's as relaxed, and those by extent count from form A. Directions and planes are in the conventional cell, and stand for their equivalents, which together may span more dimensions than one path does. All but the lowest had a lighter search, and so are upper bounds.", "r2SCAN_barriers_by_extent_of_travel_eV": {"in all three dimensions": 1.16}}, "path": {"about": "Structures and energies here are r²SCAN's as relaxed, before the final single points, and energies count from form A. A letter stands for all of a form's copies by symmetry, and a hop may be taken either way. Up to five of the lowest forms are listed, with those on the path. Other atoms than those named may lie well off their sites.", "forms": {"A": {"r2SCAN_energy_eV": 0.0, "is": "Ti between the sites. Nearest to the guest are 4 P at 2.47 to 2.58 Å."}, "B": {"r2SCAN_energy_eV": 0.35, "is": "Ti between the sites. Nearest to the guest are 6 P at 2.72 to 2.95 Å and 4 In at 2.86 Å."}, "C": {"r2SCAN_energy_eV": 1.36, "is": "Ti on a site of In, with a displaced In atom 2.9 Å from it. Nearest to the guest are 4 P at 2.46 to 2.56 Å and 1 In at 2.89 Å."}}, "hops": [{"hop": 1, "between": ["A", "B"], "largest_moves": "Ti by 2.6 Å", "r2SCAN_energies_along_it_eV": [0.0, 0.19, 0.86, 1.16, 0.66, 0.37, 0.35], "is_the_highest": true, "its_moments_or_occupations_change_on_the_way": true}], "a_sequence_of_hops_that_repeats": [1, 1], "at_the_highest_saddle": "Nearest to the guest are 3 P at 2.47 to 2.48 Å and 3 In at 2.81 Å."}, "other_spins_with_energies_over_this_lowest_form": [{"unpaired_electrons": 0, "is_a_closed_shell": true, "lowest_form_eV": {"r2SCAN_in_the_smaller_cell": 0.42}, "top_of_its_path_eV": {"r2SCAN_in_the_smaller_cell": 1.86}}], "r2SCAN_as_relaxed_by_sites_in_the_supercell_eV": {"64": 1.16, "216": 1.16, "64, for the larger cell's form and saddle": 1.16}, "structures": {"about": "The cells are the host's r²SCAN ones. The atoms are those within 4.5 Å of the guest, in Å from it, as r²SCAN relaxed them. The saddle needn't lie beside the lowest form.", "space_group": "F-43m (216)", "conventional_cell_ang": [[5.907, 0.0, 0.0], [0.0, 5.907, 0.0], [0.0, 0.0, 5.907]], "supercell_ang": [[0.0, -17.722, 0.0], [-17.722, 0.0, 0.0], [0.0, 0.0, -17.722]], "lowest_form": ["Ti 0.00 0.00 0.00", "P -1.43 1.43 -1.41", "P -1.45 -1.43 1.46", "P 1.44 1.46 1.47", "P 1.50 -1.49 -1.48", "In 3.09 -0.03 -0.02", "In 0.05 -0.05 -3.10", "In 0.04 -3.10 -0.03", "In 0.02 3.13 0.03", "In -3.13 -0.01 0.03", "In 0.01 0.01 3.13"], "highest_saddle": ["Ti 0.00 0.00 0.00", "P 2.35 -0.54 -0.54", "P -0.54 -0.54 2.36", "P -0.55 2.36 -0.55", "In 1.05 1.06 -2.38", "In -2.38 1.06 1.06", "In 1.06 -2.38 1.06", "In -2.02 -2.01 -2.02", "P -0.54 -3.52 -0.54", "P -0.54 -0.54 -3.53", "P -3.53 -0.54 -0.54", "In 0.94 3.89 0.94", "In 3.89 0.95 0.95", "In 0.94 0.95 3.90", "P 2.41 2.42 2.42"]}, "warnings_in_any_run_including_those_set_aside": {"cutoff_below_recommended": "The cutoff of 420 eV is below the recommended 500 eV.", "changed_orbitals": "An atom's p, d or f electrons moved to other orbitals or atoms between two SCF runs.", "neb_electronic_states": "The barrier may be based on energies from two different electronic states.", "neb_end_point": "The last end point is at least 0.697 eV higher than another geometry on the same side of the energy maximum, so the barrier from this end point is underestimated."}, "run_times": ["a first look at one charge, with several r²SCAN relaxations side by side, in our DFT code (65 atoms): 2,230 s on 16 vCPUs (AMD EPYC).", "a stretch of the search, which is many r²SCAN relaxations and elastic bands, in our DFT code, 7 runs (65 atoms): 2,820 to 8,491 s each on 16 vCPUs (AMD EPYC, Intel Xeon).", "r²SCAN single point, in our DFT code, 6 runs (65 atoms): 33 to 163 s each on 16 vCPUs (AMD EPYC, Intel Xeon).", "a stretch of the search, which is many r²SCAN relaxations and elastic bands, in our DFT code (217 atoms): 7,412 s on 32 vCPUs (Intel Xeon).", "r²SCAN single point, at the higher cutoff and on the finer mesh, in our DFT code, 2 runs (217 atoms): 767 to 1,003 s each on 32 vCPUs (AMD EPYC).", "relaxations in r²SCAN and then in HSE06, in our DFT code (65 atoms): 649 s on 16 vCPUs (AMD EPYC).", "relaxations in r²SCAN and then in HSE06, in our DFT code (65 atoms): 778 s on 32 vCPUs (AMD EPYC).", "elastic bands in r²SCAN and then in HSE06, with their ends' relaxations, in our DFT code, 2 runs (65 atoms): 2,180 to 2,939 s each on 32 vCPUs (AMD EPYC).", "HSE06 single point, in our DFT code (65 atoms): 638 s on 16 vCPUs (AMD EPYC)."]}